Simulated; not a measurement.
{"formula": "Sc2HfCu3", "space_group": "Cmmm", "property": "electric field gradients and quadrupole couplings", "method": {"name": "r²SCAN", "program": "dft", "known_error": "In our tests on 74 crystals, 83 quadrupole couplings of various elements lay typically 10% from the measured ones, and within 25% four times in five, though small ones can be far off."}, "notes": ["The gradients are for atoms at rest. Vzz is the tensor's principal value of largest size. A coupling is the size of eQVzz/h, for the isotope's tabulated quadrupole moment Q (Stone, IAEA, INDC(NDS)-0833, 2021). A site's number counts its element's sites in the structure's order.", "Spin–orbit coupling is left out, which can move the gradients at and beside Hf. In our tests it moved some heavy elements' by next to nothing, and Bi's in Bi₂Se₃ by over half."], "caution": "Some of these results are doubtful; see the notes after them.", "structure": {"cell": {"a": 4.581, "b": 13.753, "c": 3.217}, "sites": [["Sc", "4i", 0, 0.3311, 0], ["Hf", "2a", 0, 0, 0], ["Cu", "2c", 0.5, 0, 0.5], ["Cu", "4j", 0, 0.1603, 0.5]], "relaxed_in": "r²SCAN", "starting_structure": "a calculated one from the Alexandria database"}, "values": {"sites": {"Sc": {"Vzz_1e21_V_per_m2": 0.57, "asymmetry": 0.86, "isotope": "45Sc", "quadrupole_coupling_size_MHz": 3.04, "highest_NQR_line_MHz": 0.599}, "Hf": {"Vzz_1e21_V_per_m2": -6.33, "asymmetry": 0.56, "isotope": "177Hf", "quadrupole_coupling_size_MHz": 515, "highest_NQR_line_MHz": 107}, "Cu1": {"Vzz_1e21_V_per_m2": -0.42, "asymmetry": 0.18, "Vzz_axis": "along a", "isotope": "63Cu", "quadrupole_coupling_size_MHz": 2.23, "highest_NQR_line_MHz": 1.12}, "Cu2": {"Vzz_1e21_V_per_m2": -0.13, "asymmetry": 0.07, "Vzz_axis": "along c", "isotope": "63Cu", "quadrupole_coupling_size_MHz": 0.703, "highest_NQR_line_MHz": 0.352}}}, "ground_state": {"method": "r²SCAN", "program": "dft", "energy_above_hull_meV_per_atom": 34, "magnetic_order": "none"}, "notes_on_the_results": {"notes": ["At Cu1, a coarser mesh of k-points changes the gradient by 13%.", "At Cu2, a coarser mesh of k-points changes the gradient by 25%.", "By Löwdin's projections, Cu1's d orbitals hold 9.65 electrons, and dxy + dx²−y² − (dxz + dyz)/2 − dz² is +0.02, with z along the axis of Vzz; Cu2's d orbitals hold 9.66 electrons, and dxy + dx²−y² − (dxz + dyz)/2 − dz² is 0.00, with z along the axis of Vzz. These counts move charge from anions to cations, so they compare only between sites with like neighbours, and to about 0.03 electron. A positive imbalance makes Vzz more positive, but uneven p orbitals, which aren't counted, often outweigh it.", "At Sc and Hf, a coarser mesh of k-points may change the gradient by up to a quarter, or by 0.04 × 10²¹ V/m² where it is small.", "Where the asymmetry is near 1, Vzz's sign and axis say little."]}, "run_times": {"this_property": ["r²SCAN single point with electric field gradients (6 atoms, 3,900 k-points): 27 s on 16 vCPUs (AMD EPYC).", "r²SCAN single point with electric field gradients (6 atoms, 1,800 k-points): 45 s on 4 vCPUs (AMD EPYC).", "r²SCAN single point (6 atoms, 864 k-points): 31 s on 4 vCPUs (AMD EPYC).", "Together these used 12 vCPU-minutes."]}}